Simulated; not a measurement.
{"formula": "Ag7NiF12", "space_group": "R-3", "property": "phonon spectrum", "method": {"name": "harmonic phonons by finite displacements in r²SCAN+U", "program": "The DFT code for the forces and phonopy 4.13 for the interpolation, with our own scripts for the force constants and sums", "known_error": "In our tests on crystals that r²SCAN makes magnetic metals, the highest optical frequency at Γ, without any longitudinal shift, was typically 4% from the measured one and at worst 19% (12 crystals), but it gave a stable ferromagnet (hcp Co) a large imaginary mode in two programs."}, "notes": ["The force constants are from frozen waves at 4 distinct wavevectors, on a superlattice that is at least 11 Å across. The softest waves were calculated again with more k-points.", "The electrons are smeared by 0.15 eV, which weakens any anomaly that comes from the Fermi surface.", "The sums over the modes are given whether or not the crystal survives to each temperature, and leave out anharmonicity, thermal expansion, the electrons' part and the spins' part.", "The k-points can move a metal's low modes far: in our tests a denser mesh raised one by half in one metal, and made a large imaginary one real in another.", "An instability that the Fermi surface causes between the calculated wavevectors could be missed, as could a weak one to a uniform strain.", "The Debye temperature is that of a Debye spectrum with the same mean frequency, and can lie far from the usual one, which rests on the sound waves.", "Wavevectors q are in the reciprocal axes of the conventional cell. After ≡ comes the shortest equivalent one.", "The remaining notes are on the crystal's structure and ground state.", "r²SCAN+U can choose the wrong magnetic order, or give one to a crystal that really has none."], "caution": "Some of these results are doubtful; see the notes after them.", "values": {"has_imaginary_modes": false, "highest_frequency_cm-1": 404, "optical_frequencies_at_gamma_cm-1": [37, 37, 46, 50, 50, 60, 65, 65, 69, 69, 79, 79, 90, 93, 93, 107, 107, 110, 110, 116, 125, 130, 130, 136, 137, 137, 145, 164, 164, 165, 179, 191, 191, 219, 219, 230, 230, 235, 242, 258, 258, 290, 290, 291, 291, 306, 308, 352, 352, 366, 373, 373, 375, 379, 379, 384, 403], "frequencies_at_zone_boundary_cm-1": {"q = (0, 0, 3/2) ≡ (0, 1, 1/2)": [15, 15, 25, 42, 42, 47, 54, 55, 55, 63, 70, 70, 71, 71, 78, 96, 96, 98, 106, 106, 108, 113, 117, 122, 122, 128, 128, 145, 145, 156, 162, 171, 171, 175, 177, 204, 204, 226, 226, 229, 229, 233, 277, 277, 279, 279, 293, 295, 295, 296, 343, 365, 366, 366, 366, 366, 386, 386, 387, 400], "q = (1/2, 0, 1/2)": [17, 28, 30, 37, 44, 45, 48, 55, 59, 62, 62, 68, 73, 76, 85, 88, 93, 103, 107, 110, 112, 113, 115, 118, 123, 132, 134, 139, 149, 150, 166, 167, 168, 173, 183, 206, 209, 210, 221, 228, 235, 237, 262, 276, 277, 281, 291, 299, 302, 306, 349, 359, 362, 367, 373, 374, 379, 380, 386, 404], "q = (0, 1/2, 1) ≡ (1/2, 1/2, 0)": [22, 22, 29, 39, 44, 46, 46, 53, 54, 62, 65, 70, 75, 76, 79, 89, 91, 96, 102, 103, 108, 112, 112, 120, 126, 127, 134, 149, 150, 151, 161, 165, 166, 179, 195, 208, 218, 219, 221, 229, 229, 242, 261, 264, 281, 289, 292, 293, 295, 311, 354, 359, 363, 366, 369, 376, 377, 385, 389, 400]}, "dispersion_cm-1": {"(ζ, 0, 0)": {"ζ = 0": [0, 0, 0, 37, 37, 46, 49, 49, 60, 65, 65, 69, 69, 79, 79, 90, 93, 93, 107, 107, 110, 110, 116, 125, 130, 130, 136, 137, 137, 145, 164, 164, 165, 179, 191, 191, 219, 219, 230, 230, 235, 242, 258, 258, 290, 290, 291, 291, 306, 308, 352, 352, 366, 373, 373, 375, 379, 379, 384, 403], "ζ = 3/4*": [20, 28, 29, 34, 40, 46, 49, 51, 53, 62, 70, 71, 72, 77, 82, 88, 89, 96, 101, 105, 108, 111, 115, 121, 122, 129, 131, 149, 151, 155, 160, 163, 166, 176, 202, 208, 216, 219, 222, 223, 230, 239, 262, 266, 285, 286, 292, 294, 296, 309, 353, 359, 363, 367, 371, 372, 382, 383, 387, 401], "ζ = 3/2": [22, 22, 29, 39, 44, 46, 46, 53, 54, 62, 65, 70, 75, 76, 79, 89, 91, 96, 102, 103, 108, 112, 112, 120, 126, 127, 134, 149, 150, 151, 161, 165, 166, 179, 195, 208, 218, 219, 221, 229, 229, 242, 261, 264, 281, 289, 292, 293, 295, 311, 354, 359, 363, 366, 369, 376, 377, 385, 389, 400]}, "(ζ, ζ, 0)": {"ζ = 0": [0, 0, 0, 37, 37, 46, 49, 49, 60, 65, 65, 69, 69, 79, 79, 90, 93, 93, 107, 107, 110, 110, 116, 125, 130, 130, 136, 137, 137, 145, 164, 164, 165, 179, 191, 191, 219, 219, 230, 230, 235, 242, 258, 258, 290, 290, 291, 291, 306, 308, 352, 352, 366, 373, 373, 375, 379, 379, 384, 403], "ζ = 1/3*": [17, 19, 29, 38, 40, 45, 51, 53, 55, 62, 65, 71, 73, 76, 80, 84, 89, 97, 102, 107, 110, 113, 114, 119, 123, 129, 134, 147, 149, 152, 159, 164, 166, 179, 194, 203, 218, 218, 224, 229, 232, 241, 260, 262, 284, 289, 293, 295, 297, 310, 353, 356, 365, 368, 370, 376, 377, 384, 388, 401], "ζ = 1/2": [22, 22, 29, 39, 44, 46, 46, 53, 54, 62, 65, 70, 75, 76, 79, 89, 91, 96, 102, 103, 108, 112, 112, 120, 126, 127, 134, 149, 150, 151, 161, 165, 166, 179, 195, 208, 218, 219, 221, 229, 229, 242, 261, 264, 281, 289, 292, 293, 295, 311, 354, 359, 363, 366, 369, 376, 377, 385, 389, 400]}, "(0, 0, ζ)": {"ζ = 0": [0, 0, 0, 37, 37, 46, 49, 49, 60, 65, 65, 69, 69, 79, 79, 90, 93, 93, 107, 107, 110, 110, 116, 125, 130, 130, 136, 137, 137, 145, 164, 164, 165, 179, 191, 191, 219, 219, 230, 230, 235, 242, 258, 258, 290, 290, 291, 291, 306, 308, 352, 352, 366, 373, 373, 375, 379, 379, 384, 403], "ζ = 3/4*": [25, 25, 31, 31, 34, 47, 56, 56, 59, 66, 66, 66, 74, 74, 89, 89, 89, 92, 104, 104, 114, 117, 117, 118, 125, 125, 140, 141, 141, 151, 167, 167, 169, 175, 202, 202, 218, 218, 221, 222, 222, 239, 262, 262, 283, 283, 291, 298, 298, 312, 358, 358, 361, 370, 370, 370, 382, 382, 385, 403], "ζ = 3/2": [15, 15, 25, 42, 42, 47, 54, 55, 55, 63, 70, 70, 71, 71, 78, 96, 96, 98, 106, 106, 108, 113, 117, 122, 122, 128, 128, 145, 145, 156, 162, 171, 171, 175, 177, 204, 204, 226, 226, 229, 229, 233, 277, 277, 279, 279, 293, 295, 295, 296, 343, 365, 366, 366, 366, 366, 386, 386, 387, 400]}}, "density_of_states": {"bin_width_cm-1": 25, "percent_of_modes": [3, 8, 11, 8, 11, 7, 8, 3, 6, 5, 3, 8, 2, 1, 9, 6, 2]}, "mean_frequency_cm-1": 183, "mean_frequency_by_element_cm-1": {"Ag": 108, "Ni": 230, "F": 223}, "debye_temperature_of_the_mean_frequency_K": 352, "widest_gap_cm-1": 31, "branch_groups": [{"branches": 42, "range_cm-1": [0, 242], "kinetic_energy_percent": {"F": 50, "Ag": 46}}, {"branches": 8, "range_cm-1": [258, 312], "kinetic_energy_percent": {"F": 87, "Ag": 12}}, {"branches": 9, "range_cm-1": [343, 389], "kinetic_energy_percent": {"F": 78, "Ni": 13}}, {"branches": 1, "range_cm-1": [400, 404], "kinetic_energy_percent": {"F": 95}}], "zero_point_energy_meV_per_atom": 34.1, "vibrational_free_energy_meV_per_atom": {"50 K": 33, "100 K": 28, "200 K": 6, "298 K": -26, "600 K": -165, "1000 K": -409}, "vibrational_entropy_J_per_K_mol_atoms": {"50 K": 6.0, "100 K": 14.0, "200 K": 26.6, "298 K": 35.4, "600 K": 52.1, "1000 K": 64.6}, "isochoric_heat_capacity_J_per_K_mol_atoms": {"50 K": 8.4, "100 K": 14.9, "200 K": 20.9, "298 K": 22.9, "600 K": 24.4, "1000 K": 24.7}, "isochoric_specific_heat_at_298_K_J_per_g_K": 0.44, "mean_on_site_force_constant_N_per_m": {"Ag": 120, "Ni": 237, "F": 69}, "rms_displacement_along_one_axis_at_298_K_Å": null, "rms_displacement_along_one_axis_at_0_K_Å": null, "rms_displacement_by_axis_at_298_K_Å": null}, "structure": {"cell": {"a": 15.493, "c": 5.869}, "sites": [["Ag", "3a", 0, 0, 0], ["Ag", "18f", 0.076, 0.2454, 0.5053], ["Ni", "3b", 0, 0, 0.5], ["F", "18f", 0.0467, 0.6031, 0.0202], ["F", "18f", 0.0458, 0.9247, 0.6967]], "relaxed_in": "r²SCAN+U (U = 2.4 eV on Ni)", "starting_structure": "a calculated one from the Alexandria database"}, "ground_state": {"method": "r²SCAN+U", "program": "dft", "energy_above_hull_meV_per_atom": 93, "magnetic_order": "ferromagnetic"}, "notes_on_the_results": {"notes": ["The zone's boundary is listed only where a wave doubles the cell. The softest mode there has 80% of its kinetic energy on Ag and 20% on F.", "Every element moves unusually far, at least in one direction, so the interpolation may have made a sound branch too soft. So the displacements are unsettled and may be far off, and the sums at 50 to 200 K are less sure than the rest.", "It's calculated as a metal, without LO–TO splitting, so if the real crystal has a gap, the top of each band of modes may be too low.", "The forces are those of its calculated ferromagnetic order at 0 K.", "The dispersion's lines are in the reciprocal axes of the conventional cell, and run from Γ up to the wave that doubles the primitive cell. A point with * is interpolated, which is least sure for the lowest branches, and can make a real mode imaginary. Here the interpolation may well make the lowest modes too soft.", "The remaining notes are on the crystal's structure and ground state.", "The ground state's Fermi level lies about 0.6 eV below a gap of about 1.5 eV, with 3 holes between them for every 20 atoms.", "The crystal comes out as a metal with its U, which suits insulators: a U favours moments, and an order of charges or orbitals that would open a gap can be missed."]}, "run_times": {"this_property": ["r²SCAN+U single point, 137 runs (spin-polarised): from 29 s (20 atoms, 128 k-points) to 9.8 min (40 atoms, 144 k-points) on 16 vCPUs, summing to 9.4 h.", "phonopy, phonon spectrum and thermal properties from given force constants (20 atoms): 3 s on 4 vCPUs (AMD EPYC).", "phonopy, phonon density of states from given force constants (20 atoms): 2 s on 4 vCPUs (AMD EPYC).", "phonopy, phonon dispersion from given force constants (20 atoms): 2 s on 4 vCPUs (AMD EPYC).", "Together these used 150 vCPU-hours."]}}